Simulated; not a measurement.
{"formula": "Tl3AsS4", "space_group": "Pnma", "property": "relaxed structure and ground state", "method": {"name": "r²SCAN+rVV10", "program": "dft", "spin_orbit_shift_from": {"band gap": "r²SCAN+rVV10+SOC", "formation energy": "r²SCAN+rVV10+SOC"}, "in_general": "The crystal is relaxed with density functional theory in a plane-wave PAW code, using r²SCAN+rVV10, with spin. That is r²SCAN, a meta-GGA functional, with the nonlocal rVV10 term for dispersion forces. DFT starts from a learned potential's guess (PET-MAD or PET-OMat) where that lies near the starting structure, and from the starting structure too where the guess goes far. A few collinear magnetic orders are tried wherever a moment survives, and the relaxation keeps the starting symmetry unless such an order lowers it. All this is at 0 K, for perfectly ordered crystals, without zero-point energy, spin–orbit coupling or a Hubbard U."}, "structure": {"cell": {"a": 8.889, "b": 10.781, "c": 9.083}, "sites": [["Tl", "4c", 0.1121, 0.25, 0.1098], ["Tl", "8d", 0.0633, 0.5485, 0.3045], ["As", "4c", 0.2187, 0.25, 0.5271], ["S", "4c", 0.1936, 0.25, 0.7674], ["S", "4c", 0.494, 0.25, 0.0674], ["S", "8d", 0.1565, 0.5854, 0.9644]], "relaxed_in": "r²SCAN+rVV10", "starting_structure": "a measured one from the Crystallography Open Database", "before_relaxation": {"space_group": "Pnma", "cell": {"a": 8.894, "b": 10.855, "c": 9.079}, "sites": [["Tl", "4c", 0.1163, 0.25, 0.1094], ["Tl", "8d", 0.0612, 0.5494, 0.3042], ["As", "4c", 0.2193, 0.25, 0.5256], ["S", "4c", 0.194, 0.25, 0.7662], ["S", "4c", 0.496, 0.25, 0.068], ["S", "8d", 0.1557, 0.5869, 0.9646]]}}, "values": {"volume_Å3_per_atom": 27.2, "density_g_per_cm3": 6.23, "formation_energy_eV_per_atom": -0.375, "cohesive_energy_eV_per_atom": 3.18, "band_gap_eV": 1.69, "least_direct_gap_eV": 1.73, "formation_energy_with_spin_orbit_eV_per_atom": -0.318, "band_gap_with_spin_orbit_eV": 1.6, "magnetic_order": "none"}, "measured": ["Measured at an unlisted temperature: a = 8.894 Å, b = 10.855 Å and c = 9.079 Å (Wilson et al., American Mineralogist 78, 1096, 1993; COD 9001566). The relaxed volume is 0.7% smaller. In the measured cell, the relaxed fractional coordinates put every atom within 0.04 Å of its measured place."], "notes_on_the_results": {"notes": ["Relaxed Tl₃AsS₄: space group Pnma, 32 atoms in the primitive cell, 27.20 Å³ per atom, 6.23 g/cm³", "Neighbours: Tl1 has 5 S at 3.05 to 3.42 Å and 2 Tl at 3.70 Å [2 more S at 3.87 Å]. Tl2 has 7 S at 3.08 to 3.48 Å and 1 Tl at 3.70 Å. As has 4 S (3 at 2.17 and 1 at 2.19 Å) [AsS₄ tetrahedron]. S1 has 1 As at 2.19 Å and 5 Tl (2 at 3.08, 1 at 3.19 and 2 at 3.22 Å). S2 has 1 As at 2.17 Å and 6 Tl at 3.11 to 3.48 Å. S3 has 1 As at 2.17 Å and 4 Tl (1 at 3.05, 2 at 3.22 and 1 at 3.44 Å). The shortest Tl–As distance is 3.65 Å.", "Formation energy: −0.375 eV per atom, from hcp Tl (space group P6_3/mmc), grey As (space group R-3m) and orthorhombic S₈ (space group Fddd).", "Magnetism: no moments survive from a start with parallel spins.", "Band gap (r²SCAN+rVV10): 1.69 eV, indirect, from the zone-boundary point k = (0, 0, 0.5) to a point near k = (0, 0, 0.17). At their nearest, the two edges' k-points lie 0.23 Å⁻¹ apart. The least direct gap is 1.73 eV, at a point near k = (0, 0, 0.22). Here k is in the reciprocal axes of the conventional cell.", "Band gap in r²SCAN+rVV10, with spin–orbit coupling: 1.60 eV, against 1.69 eV without it. With it the least direct gap is 1.65 eV.", "In r²SCAN+rVV10 the coupling raises the formation energy by 0.057 eV per atom, to −0.318."]}, "run_times": {"this_calculation": ["The learned potential PET-MAD, first guess at the structure, which DFT may not use (32 atoms): 12 s on 4 vCPUs (Intel Xeon).", "r²SCAN+rVV10 single point (32 atoms, 18 k-points, spin-polarised): 13 s on 16 vCPUs (AMD EPYC).", "r²SCAN+rVV10 single point (32 atoms, 8 k-points): 11 s on 4 vCPUs (AMD EPYC).", "r²SCAN+rVV10 relaxation, 2 runs (32 atoms): 16 s (54 k-points, 2 steps) and 24 s (18 k-points, 9 steps) on 16 vCPUs (AMD EPYC).", "r²SCAN+rVV10 single point with band energies, 3 runs (32 atoms, 3×3×3 k-mesh): from 8 s (bands at 7 k-points) to 21 s (bands at 49 k-points) on 16 vCPUs (AMD EPYC), summing to 42 s.", "r²SCAN+rVV10+SOC single point with band energies (32 atoms, 8 k-points, bands at 15 k-points): 95 s on 16 vCPUs (Intel Xeon).", "Together these used 52 vCPU-minutes."]}}